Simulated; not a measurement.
{"what": "The passage of one Ne atom from the gas through monolayer 1H-MoS₂ with one S vacancy in the upper face.", "series": ["Gases through monolayer 1H-MoS₂ with one S vacancy in the upper face (the gas changes)", "Ne through openings in monolayer 1H-MoS₂ (the opening changes)", "Ne through sheets with one chalcogen vacancy in the upper face (the sheet changes)"], "method": "Plane-wave PAW DFT in VASP 6.6.1, with Gaussian smearing of 0.01 eV, and a correction of the energy for the cell's dipole. Structures, and every value that names no other method, are from r²SCAN+rVV10 on Γ alone, at its own lattice constant. Structures, paths and vibrations are on quicker settings (450 eV, coarser grids and softer datasets), and the values under energies are single points at 500 eV. At each minimum and top the next lower total moment was tried too. So was the next higher, if the free guest and the empty sheet have that much, if moments were opposed, or if the gap for turning a spin was under 1.2 eV. Where a low-lying state had two or more unpaired electrons on separate atoms, one start with those opposed was tried as well. The values of HSE06+D3(BJ), rev-vdW-DF2, RPBE+D3(0) are single points at those structures, from r²SCAN+rVV10's lowest spin state and any of another total within 0.4 eV, and not their own minima or saddles. D3 is added by the library dftd3, with no three-body term. Each value under energies includes the change that r²SCAN+rVV10 gave on a shifted 2×2 k-mesh. The periodic cell is neutral, with one guest, and the sheet free-standing, with no substrate or field. Spin is collinear, with no spin–orbit coupling. Energies are static, with no zero-point or thermal terms, except where they say so.", "search": "The learned potential PET-MAD-S 1.6 proposed the structures. It relaxed the gas from 36 random places and turns within the sheet, each at a fixed height and within 2.0 Å of the defect's middle, and from ten above it. From 6 of the lowest of those in which the gas and the sheet stayed whole, it pulled the gas out to both sides, which gave 4 whole ways through. r²SCAN+rVV10 followed the lowest from end to end, by our own optimiser: each image was relaxed across the path, with a spring to its proposed place, and the saddles of any highest humps were then converged with no spring. A saddle's order was tested only in the gas's own vibrations. Minima were relaxed in r²SCAN+rVV10 with every atom free and the cell fixed. No way was tried on which the gas comes out in pieces or changes atoms with the sheet, and reactions weren't searched for, so a lower route or minimum may exist.", "lab_check": "This kind missed four of its five marks against measurements, in r²SCAN+rVV10, one of them only for want of two rates. The barriers out of bilayer silica's cage for Ar, Kr and Xe are 1% under, 11% over and 22% over those that we infer from release temperatures on Ru (Zhong et al., Adv. Funct. Mater. 29, 1806583), so their rise from Ar to Xe is 57% too steep. Ten wells on graphene are 19% deeper in all than values scaled from graphite's, and neon's twice as deep. Three wells' heights are within 4%. Of twelve measured limits on rates through perfect sheets, ten are met, and for two we have no rate. We found no measured barrier for a known vacancy, boundary or hole, so those are unchecked.", "known_errors": "The search can miss a lower path or minimum. Eight random cases were searched again, harder and from another seed: seven gave the same within 2 meV, and one a top 16% higher. In cells 1.8 times as large, three cases on graphene and h-BN had tops and wells within 7%. The other functionals are at the main one's lattice constant, so part of their spread is strain. In graphene and h-BN, RPBE gains about 0.8 eV for each Å by which the sheet's bonds lengthen in all, which can be most of a low barrier, and rev-vdW-DF2 a third of that. On the chalcogenides that turns the relaxations' noise into up to 0.01 eV, or all of helium's well. ", "definitions": "Energies count from the free, relaxed gas and the empty sheet, unless they say otherwise. The path runs from above the sheet to below it. A height is that of the gas's centre of mass over the sheet's middle plane, as that lies about the opening. A well is a minimum in which the gas is whole, and none of its atoms lies within 1.2 times their covalent radii's sum of one of the sheet's. A minimum that fails that test counts as bonded, but for a noble gas's. The energy that is simply called the well's is that of the lowest before the path's first hump, or where the faces are alike, of any deeper one after its last, whose mirror image would come first. One within the opening is any between the first and last humps, and can lie outside the sheet. The contacts are the shortest, and the tightest for the atoms' covalent radii, and needn't be whole shells. An element's widening is the mean move, away from the gas and within the sheet's plane, of its atom that is nearest to the gas and any up to 0.3 Å further.", "empty_sheet": {"cell": "Mo27S53", "lattice_constant_A": 3.176, "faces_are_alike": false, "widest_straight_channel_radius_to_the_nuclei_A": 1.77, "cell_moment_muB": 0, "gap_between_the_cells_levels_at_Γ_eV": {"r²SCAN+rVV10": 1.26, "HSE06+D3(BJ)": 1.72}, "about": "It was relaxed from the lowest form that an earlier search, in our DFT code, had found from starts near the plain cut. One whose atoms have hopped to other sites could be lower.", "largest_move_as_the_opening_relaxed_A": 0.1}, "free_gas": {"moment_muB": 0}, "energies": {"top_over_the_free_gas_eV": {"r²SCAN+rVV10": 8.12, "HSE06+D3(BJ)": 8.3, "rev-vdW-DF2": 8.14, "RPBE+D3(0)": 8.64}, "well_over_the_free_gas_eV": {"r²SCAN+rVV10": -0.087, "HSE06+D3(BJ)": -0.064, "rev-vdW-DF2": -0.052, "RPBE+D3(0)": -0.053}, "top_over_the_well_eV": {"r²SCAN+rVV10": 8.21, "HSE06+D3(BJ)": 8.36, "rev-vdW-DF2": 8.19, "RPBE+D3(0)": 8.69}}, "agreement": {"top_over_the_free_gas": "The 4 functionals span 0.52 eV (6% of r²SCAN+rVV10's value), and agree on the sign.", "well_over_the_free_gas": "The 4 functionals span 0.035 eV (40% of r²SCAN+rVV10's value), and agree on the sign."}, "the_gas's_vibrations_per_cm": {"about": "Harmonic, with the sheet held still, and negative where imaginary. Those under about 100 are within the noise.", "at_the_top": [499, 508], "along_the_path": 60}, "what_zero_point_energy_would_add_to_the_top_eV": 0.062, "rates": {"about": "Passages a second through one opening, from the gas at 1 bar, by harmonic transition-state theory with no tunnelling: the prefactor times exp(−top/kT). The prefactor has the ideal gas's free energy, and its vibrations and zero-point energy, free and at the top, with the sheet held still and soft or imaginary modes taken as at least 50 cm⁻¹. It counts one saddle, however many alike there are, and assumes that the opening is empty, so it's rough, by a factor of ten or more. A method whose rate would exceed that at which the gas arrives at the channel is left out.", "at_25_C": {"the_gas's_entropy_J_per_mol_K": 146, "log10_of_arrivals_per_s": 8.5, "log10_of_the_prefactor_per_s": 5.3, "log10_of_the_rate_per_s": {"r²SCAN+rVV10": -132.0, "HSE06+D3(BJ)": -135.0, "rev-vdW-DF2": -132.3, "RPBE+D3(0)": -140.8}, "spread_in_decades": 8.8}, "at_400_C": {"the_gas's_entropy_J_per_mol_K": 163, "log10_of_arrivals_per_s": 8.3, "log10_of_the_prefactor_per_s": 5.6, "log10_of_the_rate_per_s": {"r²SCAN+rVV10": -55.2, "HSE06+D3(BJ)": -56.5, "rev-vdW-DF2": -55.3, "RPBE+D3(0)": -59.1}, "spread_in_decades": 3.9}}, "well_before_the_top": {"height_A": 3.63, "from_the_axis_A": 0.07, "closest_contacts_A": ["Ne to Mo 4.02", "Ne to Mo 4.03", "Ne to Mo 4.07", "Ne to S 3.63", "Ne to S 3.64", "Ne to S 3.67"], "bader_charge_e": -0.02, "largest_move_of_a_sheet_atom_A": 0.01, "cell_moment_muB": 0, "gap_between_the_cells_levels_at_Γ_eV": {"r²SCAN+rVV10": 1.25, "HSE06+D3(BJ)": 1.72}}, "top_of_the_path": {"height_A": -0.66, "from_the_axis_A": 1.83, "closest_contacts_A": ["Ne to Mo 2.17", "Ne to Mo 2.19", "Ne to Mo 2.19"], "bader_charge_e": -0.12, "widening_A": {"Mo": 0.29}, "largest_move_of_a_sheet_atom_A": 0.36, "cell_moment_muB": {"r²SCAN+rVV10": 0.0, "HSE06+D3(BJ)": 2.0, "rev-vdW-DF2": 0.0, "RPBE+D3(0)": 0.0}, "largest_opposed_moments_in_the_atoms'_spheres_muB": {"r²SCAN+rVV10": [0.63, -0.63], "HSE06+D3(BJ)": [1.02, -0.45], "RPBE+D3(0)": [0.3, -0.3]}, "gap_between_the_cells_levels_at_Γ_eV": {"r²SCAN+rVV10": 0.58, "HSE06+D3(BJ)": 1.21}, "energy_of_deforming_the_sheet_alone_eV": 2.88}, "path": {"about": "In r²SCAN+rVV10 on the quicker settings and the coarser mesh, with the smearing's entropy. Here energies count from the first image, in which the gas is already near the sheet, at about -0.04 eV from the free gas. The images include the saddles that were climbed. The others are only roughly relaxed, on springs, and can lie a few per cent over those. Of two humps that mirror each other only one was climbed. ", "images_height_A": [4.61, 4.08, 3.54, 3.05, 2.59, 2.1, 1.63, 1.21, 0.77, 0.35, -0.11, -0.66, -1.03, -1.5, -2.01, -2.53, -3.03, -3.55, -4.05, -4.57], "images_eV": [0.0, -0.02, -0.04, 0.02, 0.29, 0.94, 2.04, 3.71, 5.72, 7.18, 7.86, 8.1, 7.81, 6.28, 4.08, 2.13, 0.83, 0.2, 0.02, 0.0], "saddles": [{"height_A": -0.66, "eV": 8.1}]}, "structures": {"about": "Cartesian positions in Å, from r²SCAN+rVV10, of the guest and then of 24 of the sheet's atoms about its way.", "cell": [[14.29, 8.25, 0.0], [-14.29, 8.25, 0.0], [0.0, 0.0, 17.0]], "empty": ["Mo 3.14 -1.81 -0.03", "Mo 1.53 0.89 -0.08", "S 3.08 0.00 1.52", "S 3.17 0.02 -1.60", "Mo 4.74 0.92 0.00", "Mo -1.53 0.89 -0.08", "S 0.00 0.00 -1.66", "Mo -3.17 3.65 0.00", "S -1.54 2.67 1.52", "S -1.60 2.73 -1.60", "Mo 0.00 3.63 -0.03", "S 1.54 2.67 1.52", "S 1.60 2.73 -1.60", "S 0.00 5.46 1.55", "S 0.00 5.50 -1.56", "Mo 3.17 3.65 0.00", "Mo -3.14 -1.81 -0.03", "S -1.54 -2.67 1.52", "S -1.56 -2.75 -1.60", "Mo 0.00 -1.77 -0.08", "S 1.54 -2.67 1.52", "S 1.56 -2.75 -1.60", "S -3.08 0.00 1.52", "S -3.17 0.02 -1.60"], "well_before_the_top": ["Ne -0.02 0.07 3.54", "Mo 3.14 -1.81 -0.03", "Mo 1.53 0.89 -0.09", "S 3.08 0.00 1.52", "S 3.17 0.02 -1.60", "Mo 4.74 0.92 0.00", "Mo -1.53 0.89 -0.09", "S 0.00 0.00 -1.66", "Mo -3.17 3.65 0.00", "S -1.54 2.67 1.52", "S -1.60 2.73 -1.60", "Mo 0.00 3.63 -0.04", "S 1.54 2.66 1.52", "S 1.60 2.73 -1.60", "S 0.00 5.45 1.55", "S 0.00 5.50 -1.56", "Mo 3.17 3.65 0.00", "Mo -3.14 -1.81 -0.04", "S -1.54 -2.66 1.52", "S -1.57 -2.76 -1.60", "Mo 0.00 -1.77 -0.09", "S 1.54 -2.66 1.52", "S 1.57 -2.76 -1.60", "S -3.08 0.00 1.52", "S -3.17 0.02 -1.60"], "top_of_the_path": ["Ne 0.00 1.83 -0.86", "Mo 3.19 -1.85 -0.05", "Mo 1.81 0.75 -0.25", "S 3.14 -0.03 1.49", "S 3.36 -0.09 -1.73", "Mo 4.80 0.89 -0.02", "Mo -1.80 0.75 -0.25", "S 0.00 -0.29 -1.79", "Mo -3.25 3.70 -0.05", "S -1.54 2.66 1.30", "S -1.84 2.94 -1.78", "Mo 0.00 3.88 -0.17", "S 1.54 2.66 1.30", "S 1.84 2.93 -1.78", "S 0.00 5.51 1.53", "S 0.00 5.71 -1.65", "Mo 3.25 3.70 -0.05", "Mo -3.19 -1.85 -0.05", "S -1.56 -2.66 1.54", "S -1.59 -2.84 -1.58", "Mo 0.00 -1.86 -0.09", "S 1.56 -2.66 1.54", "S 1.60 -2.83 -1.58", "S -3.15 -0.03 1.49", "S -3.36 -0.09 -1.73"]}, "run_times": ["r²SCAN+rVV10 relaxations of the perfect sheet's unit in VASP, at eight lattice constants (3 atoms): 1,317 s on 8 vCPUs (AMD EPYC).", "r²SCAN+rVV10 relaxation in VASP, with any trials of other spin states, 5 runs (80 to 81 atoms): 273 to 696 s each on 32 vCPUs (AMD EPYC, Intel Xeon).", "a search for resting places and paths, by the learned potential PET-MAD-S 1.6 (81 atoms): 867 s on 8 vCPUs (AMD EPYC).", "r²SCAN+rVV10 relaxation of one image across its path, in VASP, 20 runs (81 atoms): 556 to 2,199 s each on 16 vCPUs (AMD EPYC, Intel Xeon).", "r²SCAN+rVV10 search for a saddle in VASP, with the guest's vibrations and any trials of other spin states there (81 atoms): 3,996 s on 32 vCPUs (Intel Xeon).", "single points in VASP, with any trials of other spin states, by r²SCAN+rVV10, rev-vdW-DF2, RPBE+D3(0), 3 runs (80 to 81 atoms): 3,480 to 15,812 s each on 16 vCPUs (AMD EPYC).", "single points in VASP, with any trials of other spin states, by r²SCAN+rVV10, HSE06+D3(BJ), 3 runs (80 to 81 atoms): 2,165 to 10,962 s each on 32 vCPUs (AMD EPYC, Intel Xeon).", "single points in VASP, with any trials of other spin states, by r²SCAN+rVV10 (80 atoms): 7,421 s on 16 vCPUs (AMD EPYC).", "single points in VASP, with any trials of other spin states, by r²SCAN+rVV10, rev-vdW-DF2, RPBE+D3(0) (1 atoms): 279 s on 8 vCPUs (Intel Xeon).", "single points in VASP, with any trials of other spin states, by r²SCAN+rVV10, HSE06+D3(BJ) (1 atoms): 217 s on 8 vCPUs (AMD EPYC).", "single points in VASP, with any trials of other spin states, by r²SCAN+rVV10 (1 atoms): 58 s on 8 vCPUs (AMD EPYC)."]}